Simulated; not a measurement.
{"formula": "BaMo(BO3)2", "space_group": "P-1", "property": "altermagnetism and spin splitting", "method": {"name": "r²SCAN+U (U = 2.7 eV on Mo)", "program": "dft", "known_error": "Its classing of a given order agreed with a second analysis for all 137 antiferromagnets in our tests, so it is as sure as the calculated order and structure."}, "notes": ["The remaining notes are on the crystal's structure and ground state.", "The gap in r²SCAN+U may be too narrow, but a U on Mo or W can also open a gap in a crystal that is really a metal.", "r²SCAN+U can choose the wrong magnetic order, or give one to a crystal that really has none.", "With a U, an order of the d orbitals can distort a crystal far more than it really does."], "values": {"is_altermagnet": false, "largest_spin_moment_within_a_sphere_μB": 1.13}, "structure": {"cell": {"a": 5.026, "b": 5.113, "c": 6.322, "alpha": 91.62, "beta": 111.6, "gamma": 119.34}, "sites": [["Ba", "1a", 0, 0, 0], ["Mo", "1g", 0, 0.5, 0.5], ["B", "2i", 0.462, 0.2264, 0.6999], ["O", "2i", 0.2284, 0.5505, 0.2912], ["O", "2i", 0.2457, 0.3155, 0.7012], ["O", "2i", 0.3977, 0.9395, 0.7209]], "relaxed_in": "r²SCAN+U (U = 2.7 eV on Mo)", "starting_structure": "a calculated one from the Alexandria database"}, "ground_state": {"method": "r²SCAN+U", "program": "dft", "energy_above_hull_meV_per_atom": 29, "magnetic_order": "antiferromagnetic"}, "notes_on_the_results": {"notes": ["In the calculated order, spins are parallel out to 5.03 Å, and opposed in all of the Mo–Mo pairs at 5.12 Å and in none at 6.32 Å. The real crystal's pattern can be another.", "It isn't an altermagnet, since a translation takes one spin's atoms to the other's, which makes the two spins' bands the same at every k-point. None of the orders that were searched is one.", "The remaining notes are on the crystal's structure and ground state.", "The crystal's relaxation began in space group R-3 with 10 atoms in the primitive cell, and didn't keep that symmetry."]}}